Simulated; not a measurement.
{"formula": "BaPtTe", "space_group": "P-6m2", "property": "orbital make-up of the electronic states", "method": {"name": "r²SCAN+rVV10, with Löwdin's projections of the states", "program": "our DFT code", "known_error": "In our tests on 61 crystals, our DFT code and VASP agreed within 0.05 eV on a centre and 1 point on a share nine times in ten, but another choice of orbitals often changes a share by 10 to 60% of itself, and typically moves a centre by 0.1 eV, or by 0.3 for an early metal's d and 0.7 for a metal's p."}, "notes": ["Our DFT code projects the states on free atoms' orbitals, made orthogonal by Löwdin's method, and our own script averages over energy, so counts and shares are approximate.", "A shell's centre is the mean energy of the middle 80% of its filled states, over all its element's atoms, and its marks are the means around their 10% and 90% points. Its count includes its share of the bonds, so a formally empty shell has one too.", "Energies are from the Fermi level, and states are counted down to −12 eV, or −17 for Ba 5p, Te 5s and Te 5p. A shell may have gaps between its marks, so its centre is a mean and needn't be a level. Weight in a distant band can pull a mark far out, and the centre too.", "Densities of states are of both spins, and are converged to about 5%, except beside narrow peaks and in dips. Those at the Fermi level are averaged over about 0.1 eV, so beside a steep edge they take in its tail.", "The rest of the states lies in shells that aren't named, such as most elements' outer s, or in no orbital, as between the atoms. Most metals' empty p shells aren't projected on, so their neighbours' counts and shares take in part of that weight.", "The empty d shell of Ba is projected on for the shares, and not for the counts.", "The d shell of Ba is wide enough to take in part of the neighbours' states, so its weight at the Fermi level can be too high.", "These states are calculated without spin–orbit coupling, which would split Ba 5p, Pt 5d and Te 5p."], "values": {"filled_shells": {"Ba 5p": {"electrons_per_atom": 6.0, "centre_eV": -14.14, "lower_mark_eV": -14.5, "upper_mark_eV": -13.3}, "Pt 5d": {"electrons_per_atom": 9.3, "centre_eV": -3.17, "lower_mark_eV": -5.0, "upper_mark_eV": -1.8}, "Te 5s": {"electrons_per_atom": 1.8, "centre_eV": -12.5, "lower_mark_eV": -14.2, "upper_mark_eV": -8.9}, "Te 5p": {"electrons_per_atom": 4.8, "centre_eV": -4.24, "lower_mark_eV": -6.3, "upper_mark_eV": -1.5}}, "states_at_the_fermi_level_per_eV_per_atom": 0.058, "mean_states_per_eV_per_atom_in_ranges_from_the_fermi_level": {"−1.5 to 0 eV": 0.22, "−0.3 to 0 eV": 0.058, "0 to 0.3 eV": 0.21, "0 to 1.5 eV": 0.45}, "shares_at_the_fermi_level_percent": {"Te 5p": 30, "Ba 5d": 26, "Pt 5d": 23, "Te 5s": 4, "the rest": 17}, "states_at_the_fermi_level_per_eV_per_atom_of_its_element": {"Ba 5d": 0.046, "Pt 5d": 0.041, "Te 5s": 0.006, "Te 5p": 0.052}}, "structure": {"cell": {"a": 4.645, "c": 4.599}, "sites": [["Ba", "1a", 0, 0, 0], ["Pt", "1d", "1/3", "2/3", 0.5], ["Te", "1f", "2/3", "1/3", 0.5]], "relaxed_in": "r²SCAN+rVV10", "starting_structure": "a calculated one from the Alexandria database"}, "ground_state": {"method": "r²SCAN+rVV10", "program": "our DFT code", "energy_above_hull_meV_per_atom": 123, "magnetic_order": "none"}, "notes_on_the_results": {"notes": ["Within 1.5 eV of the Fermi level the density of states, per eV and atom and averaged over about 0.1 eV, is highest (0.80) at +0.80 eV. It stays above half of that from +0.28 to +1.18 eV. Within 1.5 eV of the Fermi level it is lowest (0.050) at −0.05 eV."]}, "run_times": {"this_property": ["Our DFT code, r²SCAN+rVV10 single point with density of states, 2 runs (3 atoms, 648 k-points, 3,584-point k-mesh for the density of states): 46 to 47 s each on 4 vCPUs (Intel Xeon).", "Of these, the runs added for the analysis of the shells (methods run: r²SCAN+rVV10) used 3.1 vCPU-minutes.", "Of these, the runs added for the analysis of the Fermi level (methods run: r²SCAN+rVV10) used 3.1 vCPU-minutes.", "A calculation may also rest on runs that weren't added for it."]}}